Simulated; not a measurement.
{"material": "amorphous As₃₁Ge₁₆Se₅₃", "family": "infrared chalcogenide glasses", "design": {"base": "Se", "second": "As", "second_percent": 31, "third": "Ge", "third_percent": 16, "fourth": null, "fourth_percent": 0}, "nominal_atomic_percent": {"As": 31.0, "Ge": 16.0, "Se": 53.0}, "method": "One cell of this glass, which learned potentials quenched from the melt and DFT then relaxed. One cell's values scatter about the glass's. The melts were cooled under a load, which was chosen to bring six trial glasses near their measured densities. So fast a quench leaves more disorder than a real glass has, and the composition may really crystallise or unmix. VASP then calculated the cells in r²SCAN+rVV10 at one k-point, without spin. A cell counts as relaxed if no force is over 0.15 eV/Å. A learned potential proposes how the ions follow a strain or a field, and directions in which it slides are pinned. That can leave one cell's modulus a fifth too high. The moduli are Voigt's averages, an upper bound. Neighbours are counted within 0.4 Å of the sum of their covalent radii but not across four-membered rings, and their means are over the atoms. The mean bond length averages each kind of bond's median. The formation energy is from the elements' crystals and molecules, whose runs had their own cutoff and k-meshes, with no correction. The electrons' responses are plain r²SCAN's. The spectrum is of independent electrons on a finer mesh, with the empty bands raised by HSE06's shift. Tauc's line is fitted where α is 100,000 to 400,000 per cm. The index is at 1550 nm, from that spectrum alone. The index leaves out the defects' absorption, below the Tauc gap or under 0.25 eV in r²SCAN. A nearly gapless cell's index can be a fifth from the others'.", "check_against_measurements": {"summary": "Against measurements on chalcogenide films and glasses, this method's mean error, and its root-mean-square error in a change, were: density 3% low and 4% (32 cases, and 1 with no value); Young's modulus 14% low and 20% (32 cases); index 7% high and 11% (18 cases); dielectric constant κ 4% high and 24% (8 cases, and 2 with no value); Tauc gap 22% low and 29% (27 cases). Over amorphous materials of all sorts, they were 1% high and 2% for 50 bond lengths, and 1% high and 13% for 53 coordination numbers. Between like materials the Tauc gap did no better than predicting no change. There were too few cases to judge dielectric constant κ. No formation energy or thermal conductivity was compared.", "properties": {"density": {"bar": "met", "least_change_taken_as_resolved": "10%"}, "Young's modulus": {"bar": "missed, with an error in a change of 20%, against a bar of 13% and 44% for predicting no change", "least_change_taken_as_resolved": "22%"}, "refractive index": {"bar": "missed, with an error in a change of 11%, against a bar of 3.5% and 22% for predicting no change", "least_change_taken_as_resolved": "13%"}, "mean bond length": {"bar": "missed, with an error in a change of 2.7% among films, against a bar of 2% and 22% for predicting no change", "least_change_taken_as_resolved": "4%"}, "mean coordination number": {"bar": "missed, with an error in a change of 13% (15% among films), against a bar of 10% and 69% for predicting no change", "least_change_taken_as_resolved": "17%"}}, "failed": {"Tauc gap, between like materials": "an error in a change of 29%, against a bar of 9% and 24% for predicting no change"}}, "atoms_in_the_cell": {"As": 32, "Ge": 16, "Se": 54}, "density_g_per_cm3": 4.261, "youngs_modulus_gpa": 15.366, "mean_coordination": 2.627, "mean_bond_length_angstrom": 2.421, "formation_energy_ev_per_atom": -0.094, "static_dielectric_constant": 9.774, "refractive_index": 2.726, "tauc_gap_ev": 1.618, "bulk_modulus_gpa": 11.25, "shear_modulus_gpa": 6.039, "electronic_dielectric_constant": 7.141, "hse06_gap_between_levels_at_gamma_ev": 0.79, "failures": [], "structure_from_the_learned_potential": {"cubic_cell_side_angstrom": 14.422, "positions_angstrom": {"As": [[1.573, 9.391, 12.743], [4.678, 4.405, 7.318], [12.242, 5.13, 5.092], [11.361, 14.073, 11.432], [1.904, 8.675, 9.66], [12.593, 2.535, 12.138], [12.103, 4.838, 11.306], [6.06, 11.373, 14.267], [8.049, 11.48, 12.755], [13.31, 1.759, 9.826], [1.426, 5.941, 7.136], [7.74, 9.855, 7.392], [5.84, 3.574, 9.374], [2.095, 12.656, 5.425], [7.884, 1.006, 8.332], [10.636, 2.313, 3.645], [10.369, 7.161, 2.902], [2.191, 12.209, 10.345], [5.618, 2.578, 5.891], [13.195, 0.278, 4.593], [5.939, 13.35, 4.749], [4.523, 12.452, 6.593], [4.393, 11.95, 12.487], [0.313, 13.081, 3.571], [4.311, 8.53, 1.274], [12.033, 6.601, 7.124], [9.019, 2.564, 0.233], [13.845, 13.779, 11.679], [14.204, 11.607, 10.527], [1.26, 10.354, 5.653], [11.17, 8.795, 6.354], [9.879, 9.118, 8.49]], "Ge": [[2.649, 2.814, 3.336], [8.031, 12.975, 5.991], [11.582, 8.015, 12.353], [3.553, 5.058, 0.414], [1.993, 8.244, 0.451], [0.734, 13.459, 7.349], [6.948, 6.904, 8.738], [14.055, 2.118, 3.151], [9.676, 5.693, 13.249], [1.663, 3.868, 11.927], [6.314, 0.185, 13.417], [9.073, 9.982, 3.776], [11.504, 11.528, 13.271], [5.498, 11.102, 3.948], [0.527, 4.867, 9.165], [2.259, 9.68, 3.498]], "Se": [[3.131, 7.253, 8.162], [14.192, 7.654, 6.804], [6.206, 6.096, 6.6], [2.41, 11.445, 13.764], [8.609, 4.891, 0.762], [14.227, 1.086, 6.604], [9.854, 11.938, 4.828], [0.506, 5.91, 11.346], [4.056, 14.323, 12.743], [13.495, 12.004, 8.281], [5.244, 6.683, 0.11], [2.843, 10.664, 8.657], [7.678, 13.625, 11.73], [12.607, 9.52, 13.847], [3.81, 3.697, 12.898], [4.426, 4.009, 2.381], [8.576, 1.811, 2.495], [10.941, 11.7, 10.964], [10.672, 9.439, 2.146], [1.518, 1.297, 1.893], [5.551, 0.894, 7.61], [9.682, 4.168, 11.467], [6.762, 2.472, 13.771], [9.024, 0.704, 6.229], [9.317, 6.814, 8.847], [7.01, 9.761, 2.693], [2.031, 3.097, 9.696], [13.632, 11.238, 4.697], [6.485, 13.396, 1.018], [13.255, 13.051, 13.879], [12.178, 2.867, 1.851], [7.838, 12.102, 8.212], [1.365, 5.911, 0.523], [12.508, 7.983, 10.288], [12.783, 3.874, 8.678], [0.256, 2.554, 13.281], [6.024, 5.663, 10.503], [0.51, 9.352, 1.934], [8.055, 3.385, 8.379], [0.746, 4.01, 4.106], [9.563, 12.075, 0.098], [9.195, 7.94, 12.704], [11.227, 0.683, 9.266], [3.58, 11.538, 2.628], [9.284, 7.912, 5.136], [12.075, 5.927, 13.661], [6.346, 9.138, 9.201], [3.662, 7.751, 3.476], [3.426, 8.451, 11.533], [12.625, 6.844, 3.425], [4.687, 10.126, 5.956], [3.514, 1.578, 5.174], [9.978, 4.46, 4.68], [2.189, 14.191, 9.04]]}}, "structure_relaxed_by_dft": {"cubic_cell_side_angstrom": 14.501, "positions_angstrom": {"As": [[1.612, 9.5, 12.811], [4.631, 4.398, 7.289], [12.376, 5.179, 5.176], [11.481, 14.143, 11.417], [1.93, 8.646, 9.769], [12.597, 2.534, 12.051], [12.1, 4.793, 11.194], [6.23, 11.525, 14.406], [8.145, 11.705, 12.818], [13.389, 1.677, 9.734], [1.441, 5.984, 7.131], [7.805, 9.87, 7.483], [5.798, 3.534, 9.339], [2.292, 12.862, 5.38], [7.866, 0.969, 8.351], [10.621, 2.351, 3.695], [10.462, 7.157, 3.048], [2.199, 12.186, 10.512], [5.648, 2.562, 5.872], [13.206, 0.356, 4.824], [5.955, 13.239, 4.916], [4.467, 12.327, 6.761], [4.525, 12.034, 12.592], [14.437, 13.273, 3.526], [4.241, 8.572, 1.257], [12.165, 6.634, 7.246], [8.996, 2.74, 0.264], [13.991, 13.849, 11.645], [14.268, 11.668, 10.46], [1.284, 10.603, 5.682], [11.26, 8.862, 6.527], [9.902, 9.064, 8.655]], "Ge": [[2.598, 2.814, 3.329], [8.084, 12.944, 6.08], [11.701, 8.11, 12.253], [3.44, 5.103, 0.377], [1.917, 8.332, 0.458], [0.987, 13.617, 7.369], [6.952, 6.877, 8.767], [14.043, 2.091, 3.269], [9.723, 5.788, 13.166], [1.567, 3.868, 11.926], [6.378, 0.286, 13.622], [9.11, 10.007, 3.808], [11.632, 11.591, 13.301], [5.493, 11.013, 4.093], [0.477, 4.784, 9.077], [2.253, 9.808, 3.553]], "Se": [[3.154, 7.233, 8.255], [14.309, 7.739, 6.917], [6.21, 6.086, 6.627], [2.604, 11.441, 13.932], [8.676, 5.115, 0.657], [0.068, 1.225, 6.807], [9.902, 11.945, 4.857], [0.405, 5.878, 11.246], [4.167, 14.408, 12.825], [13.759, 12.111, 8.187], [5.169, 6.694, 0.125], [2.948, 10.619, 8.846], [7.889, 13.945, 11.982], [12.691, 9.537, 13.856], [3.7, 3.723, 12.939], [4.326, 4.071, 2.349], [8.506, 2.109, 2.544], [10.999, 11.783, 11.006], [10.639, 9.413, 2.121], [1.402, 1.33, 1.913], [5.538, 0.854, 7.596], [9.645, 4.17, 11.478], [6.712, 2.613, 13.95], [9.045, 0.628, 6.273], [9.333, 6.733, 8.799], [7.02, 9.684, 2.83], [1.92, 2.997, 9.718], [13.681, 11.269, 4.669], [6.529, 13.534, 1.125], [13.377, 13.139, 13.858], [12.181, 2.968, 1.971], [8.091, 12.101, 8.318], [1.264, 6.003, 0.453], [12.658, 8.194, 10.206], [12.814, 3.779, 8.567], [0.127, 2.618, 13.304], [6.021, 5.598, 10.512], [0.499, 9.525, 1.948], [8.006, 3.362, 8.304], [0.722, 3.985, 4.193], [9.71, 12.085, 0.113], [9.292, 8.038, 12.566], [11.286, 0.571, 9.201], [3.707, 11.512, 2.614], [9.379, 7.984, 5.258], [12.137, 5.964, 13.499], [6.359, 9.111, 9.252], [3.575, 7.794, 3.466], [3.388, 8.329, 11.693], [12.727, 6.968, 3.557], [4.663, 9.98, 6.042], [3.623, 1.498, 5.042], [10.106, 4.507, 4.841], [2.392, 14.15, 9.225]]}}, "run_times": ["melt and quench on a learned NEP in LAMMPS, and an anneal on PET-MAD-S 1.6, 6 runs (98 to 102 atoms): 1,260 to 1,332 s each on 4 vCPUs (AMD EPYC).", "r²SCAN+rVV10 relaxation in VASP, 6 runs (98 to 102 atoms): 461 to 2,038 s each on 16 vCPUs (AMD EPYC, Intel Xeon).", "r²SCAN response to a field in VASP, 4 runs (98 to 102 atoms): 2,029 to 3,194 s each on 16 vCPUs (AMD EPYC).", "r²SCAN+rVV10 force constants in VASP, 4 runs (98 to 102 atoms): 377 to 1,519 s each on 16 vCPUs (AMD EPYC, Intel Xeon).", "r²SCAN+rVV10 elastic constants in VASP, 6 runs (98 to 102 atoms): 748 to 1,019 s each on 16 vCPUs (AMD EPYC, Intel Xeon).", "HSE06 levels in VASP, 4 runs (98 to 102 atoms): 144 to 287 s each on 16 vCPUs (AMD EPYC, Intel Xeon).", "r²SCAN optical spectrum in VASP, 4 runs (98 to 102 atoms): 433 to 695 s each on 16 vCPUs (AMD EPYC)."]}